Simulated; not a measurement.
{"formula": "Al2MoO6", "space_group": "P4_2/mnm", "property": "point defect", "of": {"defect": "Al on Mo's site"}, "method": {"name": "HSE06 supercell at one k-point, with the atoms held where r²SCAN left them after a search in PBEsol, and corrected for its size", "program": "VASP 6.6.1, with our DFT code for the band gap and the permittivities, and pydefect 0.10.1 for the correction"}, "notes": ["Charges from −1 to −3 were calculated, in a supercell of 90 atoms whose images lie 9.7 Å apart. There, at one mean-value k-point, away from Γ, VASP relaxed nine defect structures with PBEsol, and then, with r²SCAN, the best at each charge that the defect held. A relaxation stops, often at its first step in the second functional, once it is predicted to gain under 4 meV more in the first or 8 meV in the second, and that gain is counted. One that runs out of steps may have up to 50 meV left. The size correction (after Kumagai and Oba) uses a static permittivity of 25.", "This Al has no valence electron left to give once the defect's charge is −3, so at −1 the further holes are on the host's atoms. Only the nearest neighbours are listed, so longer bonds may be left out.", "The remaining notes are on the crystal's structure and ground state.", "The gap in r²SCAN is typically 20 to 30% too narrow, by our tests."], "structure": {"cell": {"a": 4.487, "c": 8.572}, "sites": [["Al", "4e", 0, 0, 0.336], ["Mo", "2a", 0, 0, 0], ["O", "4f", 0.305, 0.305, 0], ["O", "8j", 0.3019, 0.3019, 0.3338]], "relaxed_in": "r²SCAN", "starting_structure": "a calculated one from the Alexandria database"}, "values": {"host_band_gap_eV": 2.21, "stable_charges": [0, -1, -2, -3], "further_charges_may_be_stable": true, "transition_levels": [{"charges": "0/-1", "above_valence_band_eV": null, "below_conduction_band_eV": null}, {"charges": "-1/-2", "above_valence_band_eV": 0.12, "below_conduction_band_eV": 2.09}, {"charges": "-2/-3", "above_valence_band_eV": 1.25, "below_conduction_band_eV": 0.96}]}, "ground_state": {"method": "r²SCAN", "program": "our DFT code", "energy_above_hull_meV_per_atom": 60, "magnetic_order": "none"}, "notes_on_the_results": {"notes": ["VASP then ran HSE06 on four of the defect's structures and on the perfect cell, with the atoms held. Those are the states that were stable in r²SCAN or might become so, and the hybrid hasn't tested any other charge. The valence-band top is the perfect cell's highest level, moved by r²SCAN's step from its k-point to the true top, and the gap of 2.2 eV is HSE06's by our DFT code.", "As the Fermi level rises through the gap, the defect's charge goes from 0 to −1, then −2, then −3. (0/−1) isn't settled: at a charge of 0, its hole might trap itself in so polar a crystal, and no distortion that would trap it was calculated. (−1/−2) lies 0.12 eV above the valence-band top and 2.09 eV below the conduction-band bottom. (−2/−3) lies 1.25 eV above the valence-band top and 0.96 eV below the conduction-band bottom. It isn't known whether the defect can turn positive.", "Counting from the valence-band top, the study from r²SCAN's energies, in the same gap, has (0/−1) not settled; (−1/−2) at 0.98 eV; (−2/−3) at 1.56 eV. Not all of that study's levels are settled.", "At a charge of −3, it has 6 O at 1.92 Å, where Mo had 6 O at 1.90 to 1.94 Å. At a charge of −2, with one unpaired electron and 52% of the atoms' spin on one O, it has 6 O at 1.87 to 1.98 Å, where Mo had 6 O at 1.90 to 1.94 Å. At a charge of −1, it has 6 O at 1.90 Å, where Mo had 6 O at 1.90 to 1.94 Å."], "on_the_method": {"known_error": "This sort of defect wasn't checked systematically, but donors' levels deeper than 0.1 eV were 0.3 eV from measured ones on average, and anion vacancies' 0.5 eV."}}, "run_times": {"this_property": ["Our DFT code, r²SCAN single point (18 atoms, 75 k-points): 9 s on 4 vCPUs (AMD EPYC).", "Our DFT code, HSE06 single point (18 atoms, 108 k-points): 31 s on 16 vCPUs (AMD EPYC).", "Our DFT code, r²SCAN single point with band energies (18 atoms, 128 k-points, bands at 4 k-points): 13 s on 4 vCPUs (Intel Xeon Platinum 8375C).", "Our DFT code, r²SCAN DFPT Γ-point phonons, permittivity and Born charges with their ground state (18 atoms, 128 k-points, further k-points of its own for the field's response): 5 s on one H100 GPU.", "pydefect, finite-size charge corrections, 25 runs: 2 to 4 s each on 4 vCPUs, summing to 67 s.", "Its runs, timed or not, include those on the perfect crystal, and the semilocal search for the defect's structures."]}}